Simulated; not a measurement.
{"formula": "YAgGa2", "space_group": "Pnma", "property": "relaxed structure and formation energy", "method": {"name": "r²SCAN", "program": "dft", "known_error": "On alloys and other crystals with few anions or none in our tests, it missed measured formation enthalpies by 0.05 eV per atom and volumes by 1.5% on average. Its competing phases and elements may have used any of our builds. Put on one zero, their energies agreed within 0.13 meV per atom in nine of ten, but about one magnetic run in fifty ended in another state."}, "notes": ["A learned potential took the relaxation's first steps, and DFT finished it. No distortion of lower symmetry was looked for, except any that an order of spins or orbitals brings, so the crystal may be unstable against one.", "The hull is built from a list of measured and predicted phases of these elements, in the same method. Most of those were relaxed by a learned potential and then loosely by DFT, which in a few left the potential's cell as it was.", "In our tests the cohesive energies of 22 transition metals missed by 0.4 eV per atom on average, and a compound carries its elements' errors in proportion.", "The states at the Fermi level are averaged over about 0.1 eV.", "A label such as Ga1 counts that element's sites, in the structure's order.", "The formation energy is relative to hcp Y (ferromagnetic in r²SCAN, unlike the real metal; the moments lower that metal by about 40 meV per Y atom), fcc Ag and α-Ga.", "Our list of phases has no other structure of this formula, so none was compared."], "values": {"formation_energy_eV_per_atom": -0.56, "energy_above_hull_meV_per_atom": 20, "cohesive_energy_eV_per_atom": 3.73, "band_gap_eV": 0.0, "states_at_fermi_level_per_eV_per_atom": 0.09, "unenhanced_sommerfeld_coefficient_mJ_per_K2_per_mol_of_atoms": 0.22, "density_g_per_cm3": 7.31, "volume_Å3_per_atom": 19.1, "magnetic_order": "none", "dimensions_of_bonding": 3, "is_polar": false, "nearest_neighbours_Å": {"Ga–Ga": 2.63, "Ag–Ga": 2.69, "Y–Ga": 2.97}, "neighbours": {"Y": "8 Ga at 2.97 to 3.26 Å and 5 Ag (1 at 3.21, 2 at 3.23 and 2 at 3.40 Å)", "Ag": "5 Ga at 2.69 to 2.85 Å, 2 Ag at 2.98 Å and 5 Y (1 at 3.21, 2 at 3.23 and 2 at 3.40 Å) [cuboctahedron]", "Ga1": "3 Ga (2 at 2.63 and 1 at 2.70 Å), 2 Ag at 2.69 and 2.71 Å and 4 Y (2 at 2.97 and 2 at 3.13 Å)", "Ga2": "3 Ga (2 at 2.63 and 1 at 2.70 Å), 3 Ag (1 at 2.73 and 2 at 2.85 Å) and 4 Y (1 at 3.00, 2 at 3.05 and 1 at 3.26 Å)"}, "shortest_distances_of_other_pairs_Å": {"Y–Y": 3.79}, "lowest_mixture_of_other_formulas": [{"formula": "YGa2", "space_group": "P6/mmm", "share_of_atoms": 0.75, "formation_energy_eV_per_atom": -0.773, "structure_is_from": "the Materials Project"}, {"formula": "Ag", "share_of_atoms": 0.25}], "energy_above_that_mixture_meV_per_atom": 20}, "structure": {"cell": {"a": 6.942, "b": 4.32, "c": 10.188}, "sites": [["Y", "4c", 0.2201, 0.25, 0.1755], ["Ag", "4c", 0.4541, 0.25, 0.9043], ["Ga", "4c", 0.0725, 0.25, 0.8468], ["Ga", "4c", 0.2978, 0.25, 0.4651]], "relaxed_in": "r²SCAN", "before_relaxation": {"source": "a guess, made by putting other elements into another crystal's structure, and relaxing or resizing it with learned potentials", "space_group": "Pnma", "cell": {"a": 6.947, "b": 4.301, "c": 10.214}, "sites": [["Y", "4c", 0.2219, 0.25, 0.173], ["Ag", "4c", 0.4577, 0.25, 0.9018], ["Ga", "4c", 0.0731, 0.25, 0.8478], ["Ga", "4c", 0.295, 0.25, 0.4646]]}}, "notes_on_the_results": {"notes": ["The relaxed crystal is itself among the listed phases, one built by analogy with a form of TbAgGa₂.", "No lower state came from starting with parallel spins.", "It has no gap, as the valence and conduction bands overlap, by at least 0.42 eV."]}, "run_times": {"relaxation_and_ground_state": ["The learned potential PET-MAD, first guess at the structure, which DFT may not use (16 atoms): 16 s on 4 vCPUs (AMD EPYC).", "r²SCAN single point, 2 runs (16 atoms): 13 s (120 k-points, light settings) and 25 s (36 k-points, spin-polarised) on 4 vCPUs (AMD EPYC).", "r²SCAN single point, 3 runs (16 atoms): from 12 s (120 k-points, spin-polarised, light settings) to 13 s (288 k-points) on 16 vCPUs (AMD EPYC), summing to 37 s.", "r²SCAN relaxation (16 atoms, 126 k-points, 6 steps): 17 s on 16 vCPUs (AMD EPYC).", "r²SCAN single point with band energies, 3 runs (16 atoms, 168 k-points): from 11 s (bands at 18 k-points) to 31 s (bands at 451 k-points) on 16 vCPUs (AMD EPYC), summing to 70 s.", "r²SCAN single point with band energies (16 atoms, 168 k-points, bands at 7 k-points): 25 s on 4 vCPUs (AMD EPYC).", "Together these used 38 vCPU-minutes."]}}